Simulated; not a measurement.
{"formula": "Bi2NiO6", "space_group": "P4_2/mnm", "property": "a calculation that gave no result", "of": {"calculation": "magnetocrystalline anisotropy", "settings": {"functional": "r2SCAN", "self-consistent": false}}, "method": {"name": "magnetocrystalline anisotropy, for the crystal as relaxed in r²SCAN+U (U = 2.4 eV on Ni)", "program": "dft"}, "notes": ["The remaining notes are on the crystal's structure and ground state.", "The ground state's band edges weren't searched for again with spin–orbit coupling, so its gap with that may be too wide. The ground state's two gaps alone don't show whether spin–orbit coupling has inverted the bands.", "In our tests on oxides of divalent Mn or Ni, the gap in r²SCAN with a U was mostly too narrow, by up to 1.8 eV.", "r²SCAN+U can choose the wrong magnetic order, or give one to a crystal that really has none."], "structure": {"cell": {"a": 4.83, "c": 9.727}, "sites": [["Bi", "4e", 0, 0, 0.3329], ["Ni", "2a", 0, 0, 0], ["O", "4f", 0.3012, 0.3012, 0], ["O", "8j", 0.309, 0.309, 0.3366]], "relaxed_in": "r²SCAN+U (U = 2.4 eV on Ni)", "starting_structure": "a calculated one from the Materials Project"}, "ground_state": {"method": "r²SCAN+U", "program": "dft", "energy_above_hull_meV_per_atom": 10, "magnetic_order": "antiferromagnetic"}, "notes_on_the_results": {"notes": ["The anisotropy is not settled, since the spins' response to spin–orbit coupling comes out unstable. An unstable response may be the method's fault, or the calculated collinear order may be no minimum."]}, "run_times": {"this_calculation": ["r²SCAN single point with force-theorem magnetic anisotropy, stopped by an error, 3 runs (36 atoms, 32 k-points, spin-polarised): 1.7 to 3.7 min each on 16 vCPUs, summing to 7.8 min."]}}